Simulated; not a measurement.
{"formula": "LiAl(PO4)(OH)", "space_group": "P-1", "property": "the electronic and static permittivities, Born charges and optical vibrations at Γ", "method": {"name": "the dielectric response, starting from the crystal as relaxed in PBE", "program": "our DFT code", "run_in": "PBE", "as_run": ["Our DFT code calculated the response to a field and the vibrations at Γ by perturbation theory in PBE, for the relaxed crystal."], "by_quantity": ["birefringence: PBE, of the electrons alone, at long wavelengths; in size", "refractive index: PBE, of the electrons alone, at long wavelengths"], "in_general": "Perturbation theory gives the electronic permittivity and, except in most magnets, the Born charges. Where it can't take the ground state's functional, another stands in. Harmonic vibrations give the ions' part. Against measurements, r²SCAN's electronic permittivity was typically 5% off (HSE06's 2%), at worst 31% high or 66% low, and the top frequency 3%. Across 120 crystals, r²SCAN's static permittivity was typically 4% off below 20, and 21% above. Our DFT code gives the electrons' response and force constants. A repeat uses VASP. Our own scripts take slopes where runs give only forces or Berry phases, impose symmetry and sum rules, find the modes, and apply Gonze and Lee's formulas."}, "notes": ["Our DFT code calculated the response to a field and the vibrations at Γ by perturbation theory in PBE, for the relaxed crystal."], "values": {"electronic_permittivity": 2.76, "static_permittivity": 7.6, "refractive_index": 1.66, "birefringence": 0.032, "lowest_optical_vibration_at_Γ_in_cm⁻¹": 132, "highest_vibration_at_Γ_without_the_longitudinal_shift_in_cm⁻¹": 3411, "highest_vibration_at_Γ_with_the_longitudinal_shift_in_cm⁻¹": 3437}, "structure": {"cell": {"a": 5.083, "b": 5.258, "c": 7.125, "alpha": 106.53, "beta": 109.15, "gamma": 98.06}, "sites": [["Li", "2i", 0.2517, 0.6087, 0.1832], ["Al", "1a", 0, 0, 0], ["Al", "1b", 0, 0, 0.5], ["H", "2i", 0.34, 0.0692, 0.3445], ["P", "2i", 0.3259, 0.6432, 0.7668], ["O", "2i", 0.1228, 0.6755, 0.8909], ["O", "2i", 0.1385, 0.9576, 0.2741], ["O", "2i", 0.266, 0.7964, 0.6076], ["O", "2i", 0.3, 0.3347, 0.6587], ["O", "2i", 0.3554, 0.2425, 0.0746]], "relaxed_in": "PBE", "starting_structure": "a measured one from the Crystallography Open Database"}, "notes_on_the_results": {"notes": ["Electronic permittivity ε∞, with the ions held: principal values of 2.71, 2.75 and 2.81, with a mean of 2.76. Well below the gap and above the vibrations, the mean gives a refractive index of 1.660, and the birefringence is 0.032.", "Born charges in e, as means over directions, with their range over an element's sites: Li +1.11, Al +3.15 to +3.28, H +0.55, P +3.39, O −1.71 to −1.49.", "Static permittivity, with the ions free and the cell held: principal values of 7.09, 7.50 and 8.08, with a mean of 7.56. Of the 4.80 that the ions add to the mean, 0.63 comes from the vibration at 425 cm⁻¹ (kinetic energy 46% Al, 40% O and 11% Li), 0.55 from that at 442 cm⁻¹ (61% O and 25% Al) and 0.45 from that at 348 cm⁻¹ (65% Al and 25% O). The lowest vibration that adds 0.1 or more is at 184 cm⁻¹ (71% O and 19% Li), and adds 0.22. The polar vibrations' mean frequency, weighted by what each adds and taken over inverse squares, is 347 cm⁻¹.", "Optical vibrations at Γ, without the longitudinal shift, run from 132 to 3411 cm⁻¹, and number 51. The lowest one's kinetic energy is 89% O and 10% P, and the highest one's 94% H. With the field that a long polar wave brings, the highest frequency in any direction is 3437 cm⁻¹."]}, "run_times": {"this_calculation": ["Our DFT code, PBE DFPT Γ-point phonons, permittivity and Born charges with their ground state (18 atoms, 72 k-points): 1.8 min on 16 vCPUs (AMD EPYC)."]}}